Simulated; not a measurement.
{"formula": "MgHfRhPd", "space_group": "F-43m", "property": "Bader charges", "method": {"name": "r²SCAN, with Bader's analysis of the density", "program": "our DFT code", "known_error": "In our tests on over 100 crystals, our DFT code's and VASP's mean charges of an element differed by 0.01 e in the median, and by about 0.3 e at most, in perchlorates, where our DFT code's match a calculation with all the electrons."}, "notes": ["A Bader charge is not an oxidation state: in a salt it's usually smaller, and in an alloy it also counts how the atoms share the space.", "Our own script averages the atoms' charges, and gives any maximum of the density on a bond between two like atoms of a non-metal or metalloid to those atoms.", "Electrons between the atoms, as in an electride, count as an atom's unless the density has a maximum there.", "The values leave out spin–orbit coupling."], "values": {"mean_charges_e": {"Mg": 1.58, "Hf": 1.68, "Rh": -1.77, "Pd": -1.49}, "mean_basin_volumes_Å3": {"Mg": 5.3, "Hf": 13.4, "Rh": 24.2, "Pd": 22.7}}, "structure": {"cell": {"a": 6.405}, "sites": [["Mg", "4a", 0, 0, 0], ["Hf", "4b", 0.5, 0.5, 0.5], ["Rh", "4c", 0.25, 0.25, 0.25], ["Pd", "4d", 0.75, 0.75, 0.75]], "relaxed_in": "r²SCAN", "starting_structure": "a calculated one from the Alexandria database"}, "ground_state": {"method": "r²SCAN", "program": "our DFT code", "energy_above_hull_meV_per_atom": 55, "magnetic_order": "none"}, "run_times": {"this_property": ["Our DFT code, r²SCAN single point with Bader charges (4 atoms, 15×15×15 k-mesh): 9 s on 4 vCPUs (AMD EPYC)."]}}